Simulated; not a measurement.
{"material": "amorphous SiO₂/largely crystalline HfO₂ with an oxide layer of 75% Be and 25% Ta", "family": "dipole layers between amorphous silica and largely crystalline hafnia", "design": {"dopant": "Be", "codopant": "Ta", "share": 25}, "added_cations_1e14_per_cm2": {"Be": 5.44, "Ta": 1.81}, "method": "Learned potentials made this structure. NEP89 quenched the two films, and PET-MAD relaxed them, and then, with every mass set to 25 u, melted the middle of the stack at 5000 K, held it at 3200 K for 4.5 ps, cooled it to 1400 K in 9 ps and then to 100 K, and relaxed it. r²SCAN at 500 eV (PAW, Γ point, dipole correction) then relaxed it for up to 12 steps, towards 0.12 eV/Å. Atoms tagged 0 stayed where the potentials put them, and those tagged 2 moved as one body. The undoped stacks' and crystalline oxides' values were calculated beforehand in the DFT code, with the same PAW files. A threshold shift is the vacuum step of a blank, which is the same stack with a layer of HfO₂, less this stack's.", "check_against_measurements": "This method missed its check: for six elements, differences between mean shifts were 0.32 V off, where 0.25 was allowed and predicting no change gives 0.44. That supports a large change's direction, and not its size. The other quantities are unchecked. No measured shift was compared for Be.", "limits": "There is no silicon channel, gate metal or fixed charge, and the layer was put at the interface by hand. The potentials have no explicit long-range electrostatics. PET-MAD's energies favour large dipoles more than r²SCAN's do, so it probably exaggerates differences between layers. The slab's free faces can set its gap. The melt's height is fixed by an assumed volume for each oxide, which the added thickness mostly repeats.", "note": "This is one small glass. Its step scatters from glass to glass by 0.6 to 1.2 V, depending on the layer, so only the mean of many is a prediction. A state's shares are as the DFT code divides it among the atoms, and another division would give other shares.", "zero_of_the_shifts": "The blank only adds HfO₂ to HfO₂, which should shift nothing, yet its vacuum step lies 0.26 ± 0.05 V from that of the stack with no layer, for an unknown cause. So the zero of these shifts is unsure by about that much, and those from the blank were mostly more negative than the measured ones.", "threshold_shift_of_all_cells_V": {"mean": 0.172, "standard_error": 0.075, "cells": 128, "mean_from_the_stack_with_no_layer": 0.437}, "r2SCAN": {"vacuum_step_hafnia_less_silica_eV": -3.735, "slab_gap_eV": 2.134, "highest_filled_state_shares": {"Si": 0.02, "O": 0.93, "Hf": 0.0, "Be": 0.04, "Ta": 0.0}, "lowest_empty_state_shares": {"Si": 0.0, "O": 0.39, "Hf": 0.61, "Be": 0.0, "Ta": 0.0}, "threshold_shift_V": 2.109, "largest_force_left_eV_per_angstrom": 0.036, "dopants": {"Be": {"effective_coordination_number": 3.22, "oxygen_bond_angstrom": 1.597, "share_of_its_oxygens_on_Si": 0.61, "share_of_its_oxygens_on_Hf": 0.39}, "Ta": {"effective_coordination_number": 4.88, "oxygen_bond_angstrom": 1.932, "share_of_its_oxygens_on_Si": 0.6, "share_of_its_oxygens_on_Hf": 0.1}}, "Si_O_Si_bridges": 40, "oxygens_on_one_Si": 16, "O_O_bonds": 0}, "structure_from_the_learned_potentials": {"cell_angstrom": [10.5, 10.5, 28.0], "elements": "Si Si O O Si O O Si O Si Si Si O O O O Si Si O O O O Si O O O O O Si O Si O O O O O Si O Si O Si O O O O O O O O O Si O Si Si Si Si O Si O O O O O Si Si O O O O O O Si O O O O O O Hf O O O O O Hf O O Hf O Hf O O Hf O O O Hf Hf O Hf Hf O O Hf O O O O Hf Hf O Hf Hf Hf O O O O Hf O O O O O O O Hf O Hf Hf O O Hf O O O O Hf Hf Hf O Hf O O Be Be Be O O O O O O Be O Be Ta O O Ta O O Be", "tags": "1001111011100101110100101010010110101001110001111110100011100001001110101122122121122222211111211212222112122221212111122211111121222121212111221111111111111111111", "positions_angstrom": [[4.954, 3.472, 14.432], [10.06, 7.42, 6.27], [2.42, 7.739, 7.409], [3.798, 7.869, 9.607], [2.723, 0.188, 14.289], [0.738, 3.41, 9.509], [6.757, 5.458, 10.312], [6.4, 3.985, 6.817], [6.344, 8.465, 15.447], [3.294, 1.564, 11.452], [6.624, 0.893, 13.76], [7.18, 6.887, 5.964], [9.618, 8.591, 7.322], [4.779, 1.265, 10.786], [2.889, 2.609, 8.333], [0.834, 9.356, 9.949], [10.252, 3.324, 10.846], [7.588, 4.205, 9.672], [6.654, 5.325, 5.874], [0.338, 3.931, 12.239], [2.307, 5.9, 5.613], [6.117, 7.909, 5.233], [3.367, 4.611, 12.268], [0.992, 3.598, 6.807], [3.292, 5.554, 10.924], [8.722, 7.001, 5.404], [6.91, 8.109, 10.555], [6.251, 1.048, 8.38], [8.091, 9.01, 7.687], [4.766, 4.404, 13.089], [3.432, 8.661, 8.259], [2.185, 0.99, 10.468], [1.606, 9.528, 14.167], [0.709, 1.144, 8.254], [4.689, 3.499, 9.658], [4.889, 4.062, 7.386], [6.648, 6.715, 11.304], [2.571, 5.163, 8.087], [4.986, 8.916, 5.858], [8.566, 9.998, 11.755], [1.543, 0.117, 9.258], [9.175, 8.636, 14.58], [0.806, 8.001, 5.366], [0.138, 6.085, 7.031], [6.625, 2.439, 6.235], [8.028, 9.393, 17.046], [7.013, 2.75, 10.152], [5.451, 1.97, 14.064], [9.409, 7.784, 10.985], [9.051, 4.332, 10.294], [3.78, 7.127, 11.009], [2.778, 10.134, 8.251], [8.279, 8.959, 10.61], [1.266, 2.675, 8.142], [3.678, 4.028, 8.453], [6.469, 0.862, 6.756], [2.421, 5.571, 13.307], [5.127, 9.064, 14.498], [3.522, 3.385, 15.148], [7.447, 4.266, 8.016], [7.717, 10.283, 6.7], [4.834, 8.659, 7.465], [3.55, 8.438, 5.172], [5.631, 2.084, 9.644], [1.484, 5.181, 6.861], [7.299, 7.582, 7.45], [9.745, 1.829, 11.072], [8.246, 9.622, 9.151], [5.932, 9.92, 13.353], [5.354, 0.035, 5.831], [5.15, 6.932, 11.822], [2.321, 7.546, 5.794], [4.079, 10.207, 15.081], [7.74, 1.56, 12.898], [3.664, 4.324, 22.777], [6.11, 7.818, 22.825], [7.791, 0.747, 19.063], [6.429, 6.066, 21.013], [7.546, 0.818, 21.293], [2.641, 9.439, 17.237], [3.708, 6.063, 20.817], [0.931, 3.875, 15.165], [2.59, 6.082, 17.127], [8.963, 9.566, 20.816], [7.547, 4.317, 21.299], [8.917, 7.818, 22.774], [3.663, 0.819, 22.768], [2.298, 7.815, 21.295], [6.105, 0.813, 22.818], [1.264, 4.536, 17.056], [2.763, 0.764, 19.078], [5.084, 7.723, 19.054], [9.246, 9.568, 18.604], [7.771, 2.663, 17.196], [8.911, 0.82, 22.769], [7.597, 6.681, 12.633], [1.309, 7.74, 17.361], [10.211, 6.066, 22.402], [10.366, 7.924, 18.842], [2.298, 4.317, 21.299], [4.963, 9.564, 22.396], [6.428, 2.568, 21.011], [1.183, 9.566, 21.015], [6.524, 4.496, 17.28], [1.915, 1.242, 15.281], [6.108, 4.313, 22.828], [10.303, 4.064, 18.424], [8.957, 2.571, 20.817], [4.96, 6.064, 22.404], [2.295, 0.818, 21.297], [3.708, 2.574, 20.818], [9.172, 6.069, 18.666], [7.549, 7.816, 21.298], [3.673, 2.705, 18.693], [1.179, 6.065, 21.008], [10.333, 0.934, 18.424], [4.038, 7.855, 14.28], [7.845, 7.845, 19.14], [9.023, 2.599, 18.74], [8.915, 4.324, 22.774], [3.711, 9.564, 20.812], [1.178, 2.566, 21.007], [2.088, 2.614, 17.369], [5.55, 9.748, 17.734], [2.524, 4.416, 19.139], [0.201, 9.532, 16.708], [1.513, 0.623, 17.271], [0.02, 6.134, 17.159], [10.21, 9.565, 22.404], [3.937, 6.028, 18.666], [0.86, 7.814, 22.824], [0.854, 0.818, 22.826], [4.96, 2.566, 22.403], [5.045, 4.259, 18.7], [0.858, 4.314, 22.825], [7.844, 4.361, 19.173], [3.667, 7.817, 22.767], [3.908, 9.381, 18.783], [10.209, 2.567, 22.401], [6.485, 7.82, 17.514], [5.098, 1.877, 17.601], [6.717, 0.844, 17.2], [6.434, 9.565, 21.005], [8.957, 6.068, 20.816], [2.138, 2.831, 15.154], [0.353, 8.442, 11.038], [0.324, 4.478, 13.654], [1.161, 7.534, 15.291], [2.874, 8.058, 11.946], [2.553, 7.757, 19.14], [7.261, 0.417, 15.264], [6.044, 4.088, 15.454], [9.942, 5.798, 13.86], [8.719, 1.044, 11.842], [0.601, 7.844, 12.548], [0.283, 8.958, 15.119], [2.266, 7.453, 13.671], [3.135, 0.788, 12.873], [5.311, 6.202, 17.132], [9.31, 7.312, 13.129], [2.951, 3.111, 11.846], [7.801, 6.116, 17.215], [7.838, 9.324, 15.398]]}, "structure_after_r2SCAN": {"cell_angstrom": [10.5, 10.5, 28.0], "elements": "Si Si O O Si O O Si O Si Si Si O O O O Si Si O O O O Si O O O O O Si O Si O O O O O Si O Si O Si O O O O O O O O O Si O Si Si Si Si O Si O O O O O Si Si O O O O O O Si O O O O O O Hf O O O O O Hf O O Hf O Hf O O Hf O O O Hf Hf O Hf Hf O O Hf O O O O Hf Hf O Hf Hf Hf O O O O Hf O O O O O O O Hf O Hf Hf O O Hf O O O O Hf Hf Hf O Hf O O Be Be Be O O O O O O Be O Be Ta O O Ta O O Be", "tags": "1001111011100101110100101010010110101001110001111110100011100001001110101122122121122222211111211212222112122221212111122211111121222121212111221111111111111111111", "positions_angstrom": [[4.941, 3.442, 14.275], [10.06, 7.42, 6.27], [2.42, 7.739, 7.409], [3.843, 7.861, 9.582], [2.718, 0.143, 14.16], [0.732, 3.416, 9.498], [6.741, 5.461, 10.279], [6.4, 3.985, 6.817], [6.351, 8.446, 15.264], [3.282, 1.534, 11.363], [6.56, 0.857, 13.574], [7.18, 6.887, 5.964], [9.618, 8.591, 7.322], [4.768, 1.24, 10.726], [2.889, 2.609, 8.333], [0.81, 9.31, 9.892], [10.222, 3.298, 10.797], [7.575, 4.2, 9.656], [6.654, 5.325, 5.874], [0.313, 3.881, 12.194], [2.307, 5.9, 5.613], [6.117, 7.909, 5.233], [3.367, 4.567, 12.146], [0.992, 3.598, 6.807], [3.276, 5.528, 10.821], [8.722, 7.001, 5.404], [6.843, 8.13, 10.576], [6.251, 1.048, 8.38], [8.091, 9.01, 7.687], [4.786, 4.348, 12.926], [3.432, 8.661, 8.259], [2.135, 0.956, 10.443], [1.586, 9.503, 14.038], [0.709, 1.144, 8.254], [4.685, 3.5, 9.663], [4.889, 4.062, 7.386], [6.61, 6.703, 11.272], [2.571, 5.163, 8.087], [4.986, 8.916, 5.858], [8.58, 9.952, 11.75], [1.514, 0.086, 9.222], [9.18, 8.625, 14.457], [0.806, 8.001, 5.366], [0.138, 6.085, 7.031], [6.625, 2.439, 6.235], [8.032, 9.393, 16.847], [7.002, 2.753, 10.143], [5.402, 1.915, 13.986], [9.345, 7.728, 10.921], [9.034, 4.332, 10.285], [3.775, 7.091, 10.949], [2.778, 10.134, 8.251], [8.235, 8.938, 10.592], [1.266, 2.675, 8.142], [3.678, 4.028, 8.453], [6.469, 0.862, 6.756], [2.456, 5.532, 13.207], [5.1, 9.023, 14.342], [3.51, 3.393, 15.01], [7.447, 4.266, 8.016], [7.717, 10.283, 6.7], [4.834, 8.659, 7.465], [3.55, 8.438, 5.172], [5.631, 2.087, 9.613], [1.484, 5.181, 6.861], [7.299, 7.582, 7.45], [9.716, 1.802, 11.0], [8.218, 9.621, 9.154], [5.865, 9.886, 13.182], [5.354, 0.035, 5.831], [5.113, 6.88, 11.809], [2.321, 7.546, 5.794], [4.068, 10.157, 14.965], [7.625, 1.57, 12.692], [3.702, 4.311, 22.562], [6.148, 7.805, 22.609], [7.798, 0.737, 18.858], [6.467, 6.053, 20.797], [7.584, 0.805, 21.077], [2.633, 9.425, 17.049], [3.746, 6.05, 20.601], [0.913, 3.829, 15.028], [2.61, 6.075, 16.919], [9.001, 9.553, 20.6], [7.585, 4.304, 21.083], [8.955, 7.805, 22.558], [3.701, 0.806, 22.552], [2.336, 7.802, 21.079], [6.142, 0.801, 22.602], [1.294, 4.517, 16.89], [2.778, 0.74, 18.892], [5.095, 7.711, 18.838], [9.265, 9.564, 18.378], [7.772, 2.641, 16.99], [8.949, 0.807, 22.554], [7.561, 6.652, 12.602], [1.31, 7.727, 17.182], [10.249, 6.053, 22.186], [10.371, 7.912, 18.66], [2.336, 4.304, 21.083], [5.001, 9.551, 22.181], [6.466, 2.555, 20.795], [1.221, 9.554, 20.799], [6.552, 4.494, 17.06], [1.926, 1.232, 15.129], [6.146, 4.3, 22.613], [10.31, 4.047, 18.246], [8.995, 2.558, 20.601], [4.998, 6.052, 22.189], [2.332, 0.805, 21.082], [3.746, 2.561, 20.602], [9.183, 6.054, 18.454], [7.587, 7.803, 21.083], [3.691, 2.682, 18.481], [1.217, 6.052, 20.792], [10.336, 0.943, 18.237], [4.023, 7.802, 14.191], [7.86, 7.834, 18.936], [9.029, 2.583, 18.522], [8.953, 4.311, 22.559], [3.749, 9.551, 20.596], [1.216, 2.554, 20.792], [2.084, 2.594, 17.226], [5.574, 9.736, 17.55], [2.546, 4.417, 18.94], [0.186, 9.527, 16.563], [1.514, 0.614, 17.086], [0.05, 6.104, 16.998], [10.248, 9.552, 22.188], [3.963, 6.015, 18.439], [0.898, 7.801, 22.609], [0.892, 0.805, 22.61], [4.998, 2.554, 22.188], [5.052, 4.236, 18.454], [0.896, 4.301, 22.609], [7.849, 4.351, 18.97], [3.705, 7.804, 22.551], [3.922, 9.373, 18.564], [10.247, 2.554, 22.186], [6.502, 7.811, 17.309], [5.096, 1.825, 17.412], [6.728, 0.83, 16.974], [6.472, 9.552, 20.789], [8.995, 6.055, 20.6], [2.133, 2.816, 14.945], [0.308, 8.372, 10.936], [0.24, 4.427, 13.58], [1.112, 7.522, 15.155], [2.86, 8.038, 11.873], [2.578, 7.741, 18.944], [7.264, 0.38, 15.052], [6.057, 4.069, 15.261], [9.884, 5.741, 13.816], [8.682, 1.013, 11.738], [0.585, 7.738, 12.432], [0.277, 8.943, 14.957], [2.254, 7.393, 13.552], [3.172, 0.741, 12.775], [5.339, 6.192, 16.924], [9.291, 7.256, 13.039], [2.91, 3.069, 11.787], [7.833, 6.109, 16.997], [7.849, 9.308, 15.199]]}, "run_times": ["melt and quench of 2 cells with the learned potential PET-MAD, 64 runs (163 atoms): 3,108 to 7,064 s each on 4 vCPUs (AMD EPYC).", "r²SCAN relaxation, 128 runs (163 atoms): 104 to 1,560 s each on 16 vCPUs (AMD EPYC, Intel Xeon).", "HSE06 single point, 4 runs (163 atoms): 369 to 661 s each on 16 vCPUs (AMD EPYC, Intel Xeon)."]}